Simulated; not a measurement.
{"formula": "Rb3Ca2PuO6", "space_group": "C2/m", "property": "refractive index and optical absorption", "method": {"name": "r²SCAN by independent particles, moved to HSE06's gap, without excitons, local fields, phonons or spin–orbit coupling", "program": "dft", "known_error": "We have no test on magnets, and in our tests on 54 other crystals with direct gaps over 1.2 eV, it missed the refractive index measured below the gap by 3% on average."}, "notes": ["Spin–orbit coupling, which is left out, splits a partly filled f shell, and may change the gap and this spectrum markedly.", "The onsets share the error of HSE06's gap. We have no test on such magnets, and in our tests on four magnetic dioxides of actinides HSE06 missed the measured gap by 0.3 eV on average.", "The remaining notes are on the crystal's structure and ground state.", "A partly filled 5f shell has several states in r²SCAN, and a calculation can end in one that is up to 0.1 eV per atom above the lowest, with another gap and another ranking of the magnetic orders.", "r²SCAN puts the filled 5f levels of plutonium too high and the empty ones too low, so the real gap may be much wider than r²SCAN's, as it was by 1.5 to 2 eV in our tests of three dioxides.", "r²SCAN can choose the wrong magnetic order, or give one to a crystal that really has none."], "caution": "Some of these results are doubtful; see the notes after them.", "structure": {"cell": {"a": 6.054, "b": 10.478, "c": 6.771, "beta": 107.26}, "sites": [["Rb", "2a", 0, 0, 0], ["Rb", "4g", 0, 0.3275, 0], ["Ca", "4h", 0, 0.1664, 0.5], ["Pu", "2d", 0, 0.5, 0.5], ["O", "4i", 0.2565, 0, 0.6805], ["O", "8j", 0.2115, 0.3481, 0.6778]], "relaxed_in": "r²SCAN", "starting_structure": "a calculated one from the Alexandria database"}, "values": {"refractive_index_at_long_wavelengths": 1.83, "electronic_permittivity": 3.34, "refractive_index_at_589_nm": 1.86, "refractive_index_at_589_nm_by_polarisation": {"perpendicular to the ab plane": 1.82, "along a": 1.88, "along b": 1.88}, "birefringence_at_long_wavelengths": 0.052, "birefringence_at_589_nm": 0.057, "abbe_number": 36, "onset_of_direct_absorption_at_1_per_μm_eV": 4.67, "onset_above_band_gap_eV": 1.52, "onset_of_direct_absorption_at_10_per_μm_eV": 5.27, "direct_absorption_at_589_nm_per_μm": 0, "efficiency_of_an_ideal_solar_cell_0.5_μm_thick_by_direct_absorption_percent": 0.3}, "ground_state": {"method": "r²SCAN", "program": "dft", "energy_above_hull_meV_per_atom": 0, "magnetic_order": "antiferromagnetic"}, "notes_on_the_results": {"notes": ["Every transition is moved up by 1.82 eV, which makes the least direct gap 3.20 eV, as in HSE06. The band gap in HSE06 is 3.16 eV, and without phonons nothing is absorbed between the two.", "The transition across r²SCAN's least direct gap is forbidden or nearly so: its Kane energy 2|p|²/m is under 0.01 eV. No transition at that point up to 3.0 eV higher has a mean Kane energy of 1 eV.", "Direct absorption that is under 1 per μm, but can still matter in a thick piece, begins at the least direct gap of 3.20 eV.", "Some polarisation reaches 1 per μm at 3.67 eV, and each has done so by 4.65 eV. But they don't all reach it at once until 4.95 eV.", "Up to 10 eV, the mean ε₂, smoothed by 0.1 eV, has peaks of 1.1 at 5.4 eV, 4.3 at 6.8 eV and 3.1 at 7.9 eV.", "Sunlight (AM1.5G) offers 1.2 mA/cm² above the band gap of 3.16 eV, of which a film 500 nm thick on a mirror, with no reflection at its front, absorbs 0.1. With only the radiative loss of a perfect absorber with that gap, a film's efficiency would be 0.3%. That is as uncertain as the absorption near the edge.", "The shift exceeds the gap that it corrects, so the strength of the absorption near the edge is uncertain. Where that absorption is strong, the index is uncertain too, even at long wavelengths. In a magnet one shift for all transitions is crude, and those within an ion's own shell, which colour many such crystals, are missing. With Pu, spin–orbit coupling could lower the edge by anything from almost nothing to about 1.2 eV, and no value from this spectrum is corrected for that. If p, d or f levels of Pu form a band edge, spin–orbit coupling mixes them, which can brighten a weak or forbidden transition, though not one that parity forbids, and can shrink the spread between polarisations. r²SCAN misplaces the f levels of Pu, so the transitions from or to them are unreliable.", "The remaining notes are on the crystal's structure and ground state.", "The ground state's moments on plutonium are the spins alone, without the orbital moments that spin–orbit coupling brings. The real moments on plutonium, and their order, may be quite different, or they may vanish."]}, "run_times": {"this_property": ["HSE06 single point with band energies, 2 runs (24 atoms, 18 k-points, bands at 6 k-points, spin-polarised): 27 to 42 min each on 16 vCPUs (Intel Xeon).", "PBEsol+U single point, 2 runs (24 atoms, 8 k-points, spin-polarised): 13 to 46 s each on 4 vCPUs (AMD EPYC).", "PBEsol+U single point (24 atoms, 8 k-points, spin-polarised): 2.0 min on 16 vCPUs (Intel Xeon).", "PBEsol+U search for the lowest filling of the orbitals (24 atoms, 8 k-points, spin-polarised, light settings): 3.3 min on 4 vCPUs (AMD EPYC).", "HSE06 single point with band energies, with its SCF unconverged (24 atoms, 18 k-points, bands at 6 k-points, spin-polarised): 1.8 min on 16 vCPUs (AMD EPYC).", "r²SCAN single point with independent-particle optics, with its SCF unconverged (24 atoms, 90 k-points, 127 empty bands, spin-polarised): 4.8 min on 16 vCPUs (AMD EPYC).", "r²SCAN single point with independent-particle optics, 2 runs (24 atoms, 90 k-points, spin-polarised): 9.0 min (1 k-point for the optics, 77 empty bands) and 36 min (127 empty bands, k·p interpolation between the k-points) on 32 vCPUs (Intel Xeon).", "Together these used 45 vCPU-hours."]}}